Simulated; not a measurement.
{"formula": "Ni2Pt3Cu3", "space_group": "Immm", "property": "Bader charges", "method": {"name": "r²SCAN, with Bader's analysis of the density", "program": "our DFT code", "known_error": "In our tests on over 100 crystals, our DFT code's and VASP's mean charges of an element differed by 0.01 e in the median, and by about 0.3 e at most, in perchlorates, where our DFT code's match a calculation with all the electrons."}, "notes": ["Sites are numbered by element in the order of the structure's list, and are given only where an element's atoms differ by 0.05 e or more.", "A Bader charge is not an oxidation state: in a salt it's usually smaller, and in an alloy it also counts how the atoms share the space.", "Our own script averages the atoms' charges, and gives any maximum of the density on a bond between two like atoms of a non-metal or metalloid to those atoms.", "Electrons between the atoms, as in an electride, count as an atom's unless the density has a maximum there.", "The values leave out spin–orbit coupling.", "The remaining notes are on the crystal's structure and ground state.", "r²SCAN can give a metal moments that are too large, or that the real one lacks, and can choose the wrong order."], "values": {"mean_charges_e": {"Ni": 0.26, "Pt": -0.5, "Cu": 0.33}, "charges_of_unlike_sites_e": {"Pt1": -0.42, "Pt2": -0.55, "Cu1": 0.38, "Cu2": 0.3}, "mean_basin_volumes_Å3": {"Ni": 10.5, "Pt": 16.9, "Cu": 10.3}}, "structure": {"cell": {"a": 3.633, "b": 3.78, "c": 14.933}, "sites": [["Ni", "4i", 0, 0, 0.2499], ["Pt", "2a", 0, 0, 0], ["Pt", "4j", 0.5, 0, 0.3679], ["Cu", "2c", 0.5, 0.5, 0], ["Cu", "4j", 0.5, 0, 0.1304]], "relaxed_in": "r²SCAN", "starting_structure": "a calculated one from the Alexandria database"}, "ground_state": {"method": "r²SCAN", "program": "our DFT code", "energy_above_hull_meV_per_atom": 42, "magnetic_order": "antiferromagnetic"}, "run_times": {"this_property": ["Our DFT code, r²SCAN single point with Bader charges (16 atoms, 512 k-points, spin-polarised): 2.1 min on 16 vCPUs (AMD EPYC)."]}}